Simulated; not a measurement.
{"compound": "Pd(C8H8F6NO2)2", "formula": "C16H16F12N2O4Pd", "g_per_mol": 634.7, "ligands_with_charges_guessed_from_their_bond_lengths": {"C8H8F6NO2": "COCCN=C(C=C([O-])C(F)(F)F)C(F)(F)F, bound by 1 N and 1 O"}, "crystal": "The start is a measured structure (at 150 K, Liu et al., 2003, doi:10.1039/b208535f; COD 7204520). Some of its sites were disordered, and only one of each was kept. As it's used here, it's in P-1 and is made of molecules, with 2 C16H16F12N2O4Pd in a primitive cell.", "method": "Plane-wave PAW DFT in VASP 6.6.1, at 520 eV, without spin–orbit coupling. rev-vdW-DF2 relaxed the crystal, with its cell and in its starting symmetry unless a mode at Γ proved clearly unstable, and the free molecule. r²SCAN-D4, r²SCAN+rVV10 and, in all but the dearest crystals, PBE0-D4 are single points on those structures. The compound is taken to stay this crystal and to evaporate whole: melting, other crystal forms, the loss of a ligand and decomposition weren't calculated, so a value doesn't show that it can be sublimed. Each molecule is in a cube that keeps it over 9 Å from its images, with a dipole correction. The crystal's k-mesh is 2×2×2 for its energies, in a primitive cell of 8.7×9.4×13.6 Å, and repeats over at least 10.5 Å for its relaxation. PBE0's exact exchange is cut off at 7 Å in both phases. No larger or smaller molecule was tried in the vapour. Every method shares rev-vdW-DF2's harmonic vibrations. The crystal has no thermal expansion or disorder, which overstates the entropy of sublimation and the pressure. The gas is ideal, with one conformer and any mirror image. Above its melting point the real pressure is the liquid's, which is lower. The vibrations come from finite differences, of 0.007 Å in the gas and 0.007 Å in the crystal, in a cell of 204 atoms at one k-point, with Phonopy and no dipole–dipole correction. Imaginary modes count as real, and none as under 8 cm⁻¹. By our own approximation, each group that can turn has a weak further spring, so that its entropy tends to a free rotor's and doesn't grow without limit.", "known_errors": ["In a check against measurements, rev-vdW-DF2 met our marks for enthalpies and temperatures, but missed our mark for changes between like compounds. They're mostly halides, carbonyls, cyclopentadienyls and β-diketonates, with no amide or alkoxide. Some vibrations, single points and gases' shapes were redone after its first scores.", "On 69 measured crystals the enthalpy's mean error was 13% in rev-vdW-DF2, 13% in r²SCAN-D4, 19% in r²SCAN+rVV10 and 11% in PBE0-D4, with biases of +8%, +3%, +17% and +3%. Part of that is the measurements', as two of one compound differ by 13% on average, in the 39 that have several. In rev-vdW-DF2 the change between 92 like pairs was off by 14 kJ/mol (81% of its mean size), with the right sign in 40 of the 53 changes of 10 kJ/mol or more.", "On 29, the kelvins at which a measured pressure is reached were off by 8%, 12%, 8% and 12%, in that order of methods, and the pressures by a mean 1.0, 1.6, 1.0 and 1.7 powers of ten. For the 16 metal-organics, hypothetical packings included, log10 of the calculated pressure over the measured one averaged +1.2, +1.9, +0.1 and +2.4, and 9 M(acac)3's entropies of sublimation were 12 to 20% too high, which r²SCAN+rVV10's high enthalpies offset.", "Hypothetical packings were off by 24% in 25 enthalpies and 15% in 6 temperatures, in rev-vdW-DF2. The worst temperature, ZrBr4's, was off by -44%.", "A second DFT program, our DFT code, repeated 44 early crystals' static energies on the same structures. It differed by a mean 1.5% in r²SCAN+rVV10, but was always lower in rev-vdW-DF2: by 4 to 7% for compounds with carbon, and by up to 18% for halides.", "In small crystals, 680 eV (six tested) or finer grids (five) moved the static energies by 0.6% at most. Another 3 Å on the least vacuum and the mesh's least repeat (eleven) moved them by up to 0.3%, or 2% in SbI3. A larger cell for the vibrations moved six crystals' entropies by up to 1.6%, and their lowest optical modes by up to 7%, but in 39 whose first cell had forces of over 0.04 eV/Å it moved the entropy by up to 6%, and in 17 of those a low mode by 10 to 58%. ", "For a random 30 early molecules of over 35 atoms, a longer search of the gas's shapes, from another seed, gained at most 0.6 kJ/mol (0.3% of the static energy). "], "spin": {"net_unpaired_electrons": "0", "about": "No other spin of the crystal's own molecule was calculated."}, "sublimation": [{"change": "Pd(C8H8F6NO2)2, crystal → Pd(C8H8F6NO2)2, gas", "static_energy_kJ_per_mol": {"rev-vdW-DF2": 139.7, "r²SCAN-D4": 134.6, "r²SCAN+rVV10": 165.2, "PBE0-D4": 117.4, "range": "47.8 kJ/mol, 34% of their mean size"}, "enthalpy_at_298_K_kJ_per_mol": {"rev-vdW-DF2": 134.5, "r²SCAN-D4": 129.5, "r²SCAN+rVV10": 160.1, "PBE0-D4": 112.3, "range": "47.8 kJ/mol, 36% of their mean size"}, "entropy_at_298_K_and_1_bar_J_per_mol_K": 268, "zero_point_change_kJ_per_mol": -3.6}], "vapour_pressure_over_the_crystal": {"°C": [25, 100, 150, 200], "log10_Pa": {"r²SCAN-D4": [-3.7, 0.8, 2.9], "r²SCAN+rVV10": [-9.1, -3.5, -0.8, 1.2], "PBE0-D4": [-0.7, 3.2, 5.1, 6.5]}, "K_at_which_it_is_133_Pa_(1_Torr)": {"rev-vdW-DF2": 418, "r²SCAN-D4": 402, "r²SCAN+rVV10": 499, "PBE0-D4": 348, "range": "151 K, 36% of their mean size"}}, "parts_of_the_first_static_energy_kJ_per_mol": {"parting_the_rigid_molecules_in_rev-vdW-DF2": 150.1, "their_relaxing_in_the_gas_in_rev-vdW-DF2": -10.4, "the_D4_term_of_r²SCAN-D4": 85.1, "the_D4_term_of_PBE0-D4": 138.0}, "in_rev-vdW-DF2": {"mean_bonds_Å": {"measured": {"Pd–O": 1.98, "Pd–N": 2.044}, "relaxed_crystal": {"Pd–O": 1.995, "Pd–N": 2.052}, "gas": {"Pd–O": 2.001, "Pd–N": 2.036}}, "crystal": {"density_g_per_cm3": 2.009, "short_contacts_between_molecules_Å": {"C···H": 2.73, "F···H": 2.46, "H···H": 2.22, "Pd···C": 3.41}, "lowest_optical_modes_at_Γ_cm-1": "22 27 29 31 34 38 38 42 46 48 49 51", "space_group": "P-1", "hall_symbol": "-P 1", "cell_Å_and_degrees": [8.742, 9.412, 13.626, 71.53, 86.203, 80.636], "fractional_sites": "Pd 0.4500 0.4649 0.1986; F 0.9052 0.6798 0.0770; F 0.7223 0.8061 0.9665; F 0.9000 0.6387 0.9271; F 0.0707 0.1724 0.3174; F 0.9780 0.2968 0.4256; F 0.8896 0.3709 0.2675; F 0.7974 0.0258 0.1339; F 0.6062 0.0862 0.0237; F 0.8265 0.1700 0.9755; F 0.2022 0.8438 0.3689; F 0.1502 0.9438 0.2028; F 0.9812 0.8274 0.3106; O 0.7086 0.0486 0.3407; O 0.5390 0.6813 0.4102; O 0.6112 0.5867 0.1223; O 0.2772 0.3502 0.2654; N 0.5517 0.2769 0.1601; N 0.3537 0.6519 0.2400; C 0.7313 0.4118 0.0338; C 0.1041 0.5644 0.2882; C 0.7077 0.5456 0.0572; C 0.1457 0.4167 0.2887; C 0.6607 0.2826 0.0883; C 0.2078 0.6718 0.2696; C 0.7591 0.0171 0.4437; C 0.6587 0.6068 0.4833; C 0.8092 0.6677 0.0057; C 0.0210 0.3125 0.3245; C 0.7236 0.1403 0.0560; C 0.1351 0.8223 0.2879; C 0.5449 0.0879 0.3343; C 0.5938 0.6963 0.3071; C 0.4988 0.1340 0.2215; C 0.4583 0.7624 0.2336; H 0.8187 0.4005 0.9754; H 0.9846 0.5982 0.3089; H 0.8859 0.9893 0.4428; H 0.7247 0.1167 0.4711; H 0.7095 0.9197 0.4975; H 0.6083 0.6005 0.5604; H 0.7581 0.6708 0.4686; H 0.7000 0.4902 0.4809; H 0.5052 0.1816 0.3672; H 0.4873 0.9894 0.3786; H 0.6488 0.5847 0.3010; H 0.6819 0.7742 0.2851; H 0.5455 0.0422 0.1900; H 0.3718 0.1496 0.2182; H 0.3962 0.8624 0.2509; H 0.5042 0.7990 0.1540"}, "gas": {"Pd(C8H8F6NO2)2": {"search": "The learned potential OrbMol-v2 relaxed 72 shaken starts, with any groups turned, and no other isomer tried. DFT relaxed the shape that it has in the crystal's start, and the potential's lowest. The second ended lower, by 1.7 kJ/mol.", "ligand_atoms_at_bonding_distance": "Pd has 2 N and 2 O", "dipole_D": 3.3, "symmetry_within_0.3_Å": {"symmetry_number": 1, "is_chiral": true}, "lowest_modes_cm-1": "17 19 23 26 30 39 43 53 56 63 68 79", "structure_Å": "Pd -0.126 -0.066 -0.017; F -3.474 1.918 2.681; F -3.634 -0.263 2.876; F -5.070 0.832 1.629; F 1.888 -3.311 -2.560; F 3.360 -1.695 -2.762; F 3.760 -3.385 -1.416; F -3.048 -0.164 -3.879; F -4.639 0.819 -2.758; F -2.956 2.004 -3.493; F 1.964 -1.719 4.004; F 3.668 -2.479 2.876; F 3.550 -0.345 3.329; O 1.092 2.265 -1.589; O 2.375 2.185 1.896; O -1.583 0.568 1.199; O 1.184 -0.988 -1.215; N -1.219 0.377 -1.678; N 1.038 -0.339 1.631; C -3.324 0.521 -0.465; C 2.495 -1.963 0.555; C -2.811 0.599 0.813; C 2.093 -1.775 -0.747; C -2.523 0.534 -1.637; C 2.031 -1.195 1.658; C 2.424 1.876 -1.941; C 2.666 3.502 1.438; C -3.763 0.773 1.999; C 2.785 -2.554 -1.868; C -3.296 0.797 -2.942; C 2.809 -1.429 2.969; C 0.169 2.161 -2.665; C 1.007 2.042 2.250; C -0.409 0.743 -2.844; C 0.772 0.612 2.720; H -4.402 0.560 -0.578; H 3.280 -2.689 0.735; H 3.002 1.856 -1.008; H 2.453 0.873 -2.396; H 2.868 2.608 -2.640; H 3.732 3.523 1.178; H 2.473 4.250 2.231; H 2.060 3.756 0.549; H 0.644 2.464 -3.619; H -0.648 2.866 -2.445; H 0.360 2.284 1.384; H 0.743 2.730 3.082; H -0.985 0.715 -3.777; H 0.405 0.012 -2.932; H 1.405 0.420 3.592; H -0.279 0.510 3.022"}}}, "run_times": ["r²SCAN single point on a molecule, to choose its spin, in VASP (51 atoms): 94 s on 16 vCPUs (Intel Xeon).", "rev-vdW-DF2 relaxation of a crystal and its cell in VASP (102 atoms): 1,836 s on 16 vCPUs (AMD EPYC).", "rev-vdW-DF2 force constants of a crystal by finite differences in VASP, 11 runs (204 atoms): 2,001 to 4,466 s each on 32 vCPUs (AMD EPYC, Intel Xeon).", "phonons and free energies from the force constants, in Phonopy (102 atoms): 4 s on 4 vCPUs (AMD EPYC).", "single points on a crystal, up to r²SCAN+rVV10, in VASP (102 atoms): 867 s on 16 vCPUs (AMD EPYC).", "single points on a crystal, up to PBE0, in VASP (102 atoms): 8,532 s on 32 vCPUs (AMD EPYC).", "rev-vdW-DF2 single point on a molecule in its crystal's shape, in VASP (51 atoms): 177 s on 16 vCPUs (AMD EPYC).", "a search of a molecule's shapes, with the learned potential OrbMol-v2 (51 atoms): 238 s on 8 vCPUs (Intel Xeon).", "rev-vdW-DF2 relaxation of a molecule in VASP, 2 runs (51 atoms): 1,814 to 2,523 s each on 16 vCPUs (AMD EPYC, Intel Xeon).", "rev-vdW-DF2 force constants of a molecule by finite differences in VASP, 9 runs (51 atoms): 2,785 to 4,095 s each on 16 vCPUs (AMD EPYC, Intel Xeon).", "single points on a molecule, up to r²SCAN+rVV10, in VASP (51 atoms): 575 s on 16 vCPUs (AMD EPYC).", "single points on a molecule, up to PBE0, in VASP (51 atoms): 813 s on 16 vCPUs (Intel Xeon)."]}